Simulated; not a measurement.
{"subject": "A step of wet etching: the Si–N bond of Si(OH)₃–NHSiH₃, attacked in water by NH₃, with 3 further water molecules", "context": "The cluster is a free molecule that stands for one site of silicon nitride, with no lattice to hold it. The etchant is met in ammonia and the SC-1 clean. Clusters and etchants are crossed systematically, so this needn't be a workable etch, and one step's rate isn't a film's etch rate.", "cluster_smiles": "O[Si:1](O)(O)[NH:2][SiH3]", "etchant_smiles": "[NH3:3]", "numbered_atoms": "1 is the centre, 2 leaves it, and 3 or an atom like it attacks. Protons on N, O, S and halogens are free to move, so the names are of the starting forms.", "total_charge": 0, "method": {"search": "A learned potential (OrbMol-v2), with a correction for the solvent that we fitted to DFT, searched at random for the complexes, intermediates and saddles, with protons passing directly or by way of the other molecules. It kept only paths on which the named etchant breaks the named bond, though a water may bind the centre too, and which leave the cluster's other bonds whole. So an attack by another of the molecules, on another bond or on a capping group may be faster. Most of that search ran on a quicker network that we taught to copy the potential, which then refined the lowest. All structures are closed shells, so no path by way of radicals, or of the solid's own electrons and holes, was searched.", "structures_and_vibrations": "B3LYP-D4 in PySCF, in a C-PCM continuum of water with SMD's radii (but at least 2 Å for metals), then converged the lowest candidates, followed each saddle downhill to both its ends by relaxations in short steps, and gave the vibrations, by differences of its forces. Its basis is def2-SVP on H to F, and def2-TZVP on heavier atoms without the main groups' f functions, with diffuse functions on N, chalcogens and halogens. Every structure, vibration and energy here is from DFT or beyond. ", "energies": "Final energies are single points by PySCF, in the def2-TZVPD basis with density fitting, in SMD's continuum of water at 25 °C, with SMD18's radii for Br and I and at least 2 Å for each metal. Elements past Kr have def2's scalar-relativistic core potentials, and there is no other relativity, no spin–orbit coupling and no counterpoise correction. The second continuum is C-PCM, with 1.2 times the van der Waals radii (1.32 Å for H, and at least 2.4 Å for metals) and no surface tensions. The values in a vacuum are on the same structures. There most ions with two or more negative charges don't bind their last electrons, which only the basis holds in. CCSD(T) is a composite estimate of its basis limit in a vacuum, with ωB97M-V's solvation energy added: Hartree–Fock in quadruple zeta, MP2's correlation extrapolated from triple and quadruple zeta (both by PySCF), and Psi4's DLPNO-CCSD(T) less its local MP2 in triple zeta, with its normal cut-offs, but for a tight one on pairs and looser ones on triples. The bases are jun-cc-pV(n+d)Z for H, B to F and Al to Cl, cc-pwCVnZ for the d block, and aug-cc-pwCVnZ less its highest diffuse shell for the heavier p block, with core potentials from Cu on. The d block's outer cores and the heavier p block's d shells are correlated, and other cores are frozen. On 14 small reactions of ours, the local approximation was 0.014 eV (0.6% of their mean size) from canonical CCSD(T) on average, and at most 0.04 eV (3%), and bound every complex a little too weakly.", "charges_and_bond_orders": "Charges, Wiberg's bond orders (both in intrinsic atomic orbitals) and frontier levels are ωB97M-V's in SMD. Atoms are numbered by their lines in that point's own structure, and angles are in degrees.", "free_energies": "A free energy adds to each method's energy the zero-point and thermal terms of a rigid rotor and harmonic oscillator, with Grimme's free-rotor entropy for soft modes, at 1 mol/L. Each state is the lowest arrangement that was found for it, with no symmetry number or entropy of conformers, so values are for one bond. Changes of conformer and of hydrogen bonds, the moves of protons away from an intermediate's centre or within the reactants' and products' complexes, and a metal's uptake of water are all taken to be fast.", "barriers_and_rates": "The barrier is the largest rise in free energy along the path, from the separate reactants, their complex, or any intermediate that is reached before that rise's top. B3LYP-D4, with estimated thermal terms, judges which minima off the path are so reached. But where such a minimum seemed deep enough to raise the barrier, and its way in lay within about 30 kJ/mol of that top, ωB97M-V at 25 °C settles it for all methods. Every method's barrier is along the path that is lowest by ωB97M-V, which needn't be its own lowest. Rates are Eyring's, with no tunnelling or recrossing. The continuum is that of pure water at 25 °C at every temperature, which is a rough stand-in for a hot or concentrated bath, and its own entropy is counted in the energy. Bringing molecules together costs a gas's entropy here, so a barrier from the separate reactants probably grows too fast with temperature, by roughly 15 kJ/mol in 100 K, and these rates give no reliable activation energy."}, "known_errors": "These calculations missed their check against measurements, in every method. On 31 measured rates of molecules in water, ωB97M-V's barriers are 13 kJ/mol (17%) off on average, which is over a hundredfold in rate. It orders 49 of 53 clearly different pairs of molecules' rates rightly, but its differences are about as far off as the measured ones are large. Against 19 etch rates of Si, Ge and their compounds, each taken as one site's barrier, it's 27 kJ/mol (30%) off, and orders only 16 of 21 clear pairs rightly, so it doesn't predict selectivities. Its 22 activation energies are 30 kJ/mol (51%) too low on average. No molecule tested an oxidation, fluoride's attack on Si, or any bond of Si or Ge but Si–O, and nothing tested HfO₂, ZrO₂, a low-k film or any III–V compound but AlN. For Si–N bonds, ωB97M-V's barriers are 38 kJ/mol (40%) too low on average against six etch rates of silicon nitride, and they wrongly make it faster than silica in dilute HF. In our own tests, three new searches in place of the one, with an earlier and less thorough way of following them up, moved 102 barriers by 4 kJ/mol (6%) on average, 13 of them by over 10, and by at most 26. Converging and vibrating the structures again in a triple-zeta basis on every atom moved 21 smaller cases' barriers by 1.2 kJ/mol (1.4%) on average, and by at most 4. The forces leave out the grid's response. Adding it, on a finer grid, moved 34 structures' free energies by 0.3 kJ/mol on average (0.4% of a typical barrier), and by at most 3.", "separate_reactants": {"about": "The zero of every level is the cluster alone at 1 mol/L, and the etchant together with its waters at 1 mol/L, each in the continuum.", "cluster": {"centre": "Si2", "centre's_charge": 1.91, "centre's_neighbours": [{"atoms": "Si2–N5", "group": "NH(Si), which leaves", "length_ang": 1.702, "bond_order": 0.78, "charge": -1.22, "hydrogen_bonds_accepted": 0}, {"atoms": "Si2–O1", "group": "OH", "length_ang": 1.643, "bond_order": 0.74, "charge": -0.91, "hydrogen_bonds_accepted": 0, "angle_from_the_leaving_atom": 114}, {"atoms": "Si2–O3", "group": "OH", "length_ang": 1.643, "bond_order": 0.74, "charge": -0.91, "hydrogen_bonds_accepted": 0, "angle_from_the_leaving_atom": 103}, {"atoms": "Si2–O4", "group": "OH", "length_ang": 1.643, "bond_order": 0.74, "charge": -0.91, "hydrogen_bonds_accepted": 0, "angle_from_the_leaving_atom": 115}], "highest_filled_eV": -9.897, "lowest_empty_eV": 0.642}, "etchant_with_its_waters": {"molecules": "NH₃ + 3 H₂O", "highest_filled_eV": -10.594, "imaginary_modes_counted_as_real_per_cm": ["14i"]}}, "mechanism": "associative: the centre takes a new group, and the bond breaks afterwards", "lowest_path_found": [{"point": "the reactants' complex", "molecules": "Si₂H₇NO₃ + NH₃ + 3 H₂O", "free_energy_at_25_C_kJ_per_mol": {"ωB97M-V": 12.8, "PBE0-D3(BJ)": 6.9, "r²SCAN-D4": 4.9, "LC-ωPBE-D3(BJ)": 14.6, "CCSD(T)": 15.8, "ωB97M-V in C-PCM": 8.6}, "energy_without_thermal_terms_by_ωB97M-V_kJ_per_mol": -50.2, "centre": "Si2", "centre's_charge": 1.88, "centre's_neighbours": [{"atoms": "Si2–N5", "group": "NH(Si), which leaves", "length_ang": 1.709, "bond_order": 0.77, "charge": -1.21, "hydrogen_bonds_accepted": 0}, {"atoms": "Si2–O1", "group": "OH", "length_ang": 1.645, "bond_order": 0.75, "charge": -0.94, "hydrogen_bonds_accepted": 0, "angle_from_the_leaving_atom": 111}, {"atoms": "Si2–O3", "group": "OH", "length_ang": 1.641, "bond_order": 0.74, "charge": -0.93, "hydrogen_bonds_accepted": 1, "angle_from_the_leaving_atom": 109}, {"atoms": "Si2–O4", "group": "OH", "length_ang": 1.642, "bond_order": 0.76, "charge": -0.94, "hydrogen_bonds_accepted": 0, "angle_from_the_leaving_atom": 108}]}, {"point": "saddle 1", "what": "Between the two ends of its descents, Si2–O8 forms and H19 moves from O8 to N7.", "unstable_mode_per_cm": "433i", "that_mode_mostly_changes": ["N7–H19", "O8–H19"], "free_energy_at_25_C_kJ_per_mol": {"ωB97M-V": 60.0, "PBE0-D3(BJ)": 58.6, "r²SCAN-D4": 49.6, "LC-ωPBE-D3(BJ)": 59.5, "CCSD(T)": 66.1, "ωB97M-V in C-PCM": 63.2}, "energy_without_thermal_terms_by_ωB97M-V_kJ_per_mol": -8.7, "centre": "Si2", "centre's_charge": 1.82, "centre's_neighbours": [{"atoms": "Si2–N5", "group": "NH(Si), which leaves", "length_ang": 1.73, "bond_order": 0.76, "charge": -1.19, "hydrogen_bonds_accepted": 0}, {"atoms": "Si2–O1", "group": "OH", "length_ang": 1.738, "bond_order": 0.57, "charge": -0.89, "hydrogen_bonds_accepted": 1, "angle_from_the_leaving_atom": 95}, {"atoms": "Si2–O3", "group": "OH", "length_ang": 1.692, "bond_order": 0.67, "charge": -0.89, "hydrogen_bonds_accepted": 1, "angle_from_the_leaving_atom": 120}, {"atoms": "Si2–O4", "group": "OH", "length_ang": 1.674, "bond_order": 0.7, "charge": -0.92, "hydrogen_bonds_accepted": 0, "angle_from_the_leaving_atom": 122}, {"atoms": "Si2–O8", "group": "OH₂", "length_ang": 1.965, "bond_order": 0.39, "charge": -0.77, "hydrogen_bonds_accepted": 0, "angle_from_the_leaving_atom": 88}], "other_changing_bonds": [{"atoms": "N7–H19", "length_ang": 1.381, "bond_order": 0.36}, {"atoms": "O8–H19", "length_ang": 1.143, "bond_order": 0.5}]}, {"point": "intermediate 1", "what": "an adduct", "molecules": "Si₂H₈NO₄⁻ + NH₄⁺ + 2 H₂O", "free_energy_at_25_C_kJ_per_mol": {"ωB97M-V": 53.0, "PBE0-D3(BJ)": 53.3, "r²SCAN-D4": 47.1, "LC-ωPBE-D3(BJ)": 54.7, "CCSD(T)": 58.4, "ωB97M-V in C-PCM": 55.8}, "energy_without_thermal_terms_by_ωB97M-V_kJ_per_mol": -31.6, "centre": "Si2", "centre's_charge": 1.81, "centre's_neighbours": [{"atoms": "Si2–N5", "group": "NH(Si), which leaves", "length_ang": 1.742, "bond_order": 0.74, "charge": -1.18, "hydrogen_bonds_accepted": 0}, {"atoms": "Si2–O1", "group": "OH", "length_ang": 1.804, "bond_order": 0.51, "charge": -0.9, "hydrogen_bonds_accepted": 1, "angle_from_the_leaving_atom": 91}, {"atoms": "Si2–O3", "group": "OH", "length_ang": 1.72, "bond_order": 0.63, "charge": -0.9, "hydrogen_bonds_accepted": 1, "angle_from_the_leaving_atom": 121}, {"atoms": "Si2–O4", "group": "OH", "length_ang": 1.712, "bond_order": 0.64, "charge": -0.89, "hydrogen_bonds_accepted": 1, "angle_from_the_leaving_atom": 122}, {"atoms": "Si2–O8", "group": "OH", "length_ang": 1.762, "bond_order": 0.58, "charge": -0.96, "hydrogen_bonds_accepted": 0, "angle_from_the_leaving_atom": 91}]}, {"point": "saddle 2", "what": "Between the two ends of its descents, H18 moves from N7 to N5.", "unstable_mode_per_cm": "940i", "that_mode_mostly_changes": ["N5–H18", "N7–H18"], "free_energy_at_25_C_kJ_per_mol": {"ωB97M-V": 63.5, "PBE0-D3(BJ)": 58.6, "r²SCAN-D4": 49.7, "LC-ωPBE-D3(BJ)": 59.9, "CCSD(T)": 69.7, "ωB97M-V in C-PCM": 70.0}, "energy_without_thermal_terms_by_ωB97M-V_kJ_per_mol": -8.9, "centre": "Si2", "centre's_charge": 1.83, "centre's_neighbours": [{"atoms": "Si2–N5", "group": "NH(Si), which leaves", "length_ang": 1.889, "bond_order": 0.51, "charge": -1.08, "hydrogen_bonds_accepted": 1}, {"atoms": "Si2–O1", "group": "OH", "length_ang": 1.764, "bond_order": 0.6, "charge": -0.96, "hydrogen_bonds_accepted": 0, "angle_from_the_leaving_atom": 179}, {"atoms": "Si2–O3", "group": "OH", "length_ang": 1.704, "bond_order": 0.65, "charge": -0.89, "hydrogen_bonds_accepted": 1, "angle_from_the_leaving_atom": 88}, {"atoms": "Si2–O4", "group": "OH", "length_ang": 1.693, "bond_order": 0.68, "charge": -0.91, "hydrogen_bonds_accepted": 0, "angle_from_the_leaving_atom": 86}, {"atoms": "Si2–O8", "group": "OH", "length_ang": 1.699, "bond_order": 0.66, "charge": -0.89, "hydrogen_bonds_accepted": 1, "angle_from_the_leaving_atom": 90}], "other_changing_bonds": [{"atoms": "N5–H18", "length_ang": 1.375, "bond_order": 0.36}, {"atoms": "N7–H18", "length_ang": 1.239, "bond_order": 0.5}]}, {"point": "intermediate 2", "what": "an adduct", "molecules": "Si₂H₉NO₄ + NH₃ + 2 H₂O", "free_energy_at_25_C_kJ_per_mol": {"ωB97M-V": 31.3, "PBE0-D3(BJ)": 33.6, "r²SCAN-D4": 27.3, "LC-ωPBE-D3(BJ)": 32.6, "CCSD(T)": 36.3, "ωB97M-V in C-PCM": 32.0}, "energy_without_thermal_terms_by_ωB97M-V_kJ_per_mol": -42.5, "centre": "Si2", "centre's_charge": 1.85, "centre's_neighbours": [{"atoms": "Si2–N5", "group": "NH₂(Si), which leaves", "length_ang": 2.032, "bond_order": 0.38, "charge": -0.94, "hydrogen_bonds_accepted": 0}, {"atoms": "Si2–O1", "group": "OH", "length_ang": 1.679, "bond_order": 0.69, "charge": -0.93, "hydrogen_bonds_accepted": 0, "angle_from_the_leaving_atom": 84}, {"atoms": "Si2–O3", "group": "OH", "length_ang": 1.669, "bond_order": 0.69, "charge": -0.91, "hydrogen_bonds_accepted": 1, "angle_from_the_leaving_atom": 85}, {"atoms": "Si2–O4", "group": "OH", "length_ang": 1.683, "bond_order": 0.69, "charge": -0.93, "hydrogen_bonds_accepted": 0, "angle_from_the_leaving_atom": 84}, {"atoms": "Si2–O8", "group": "OH", "length_ang": 1.734, "bond_order": 0.62, "charge": -0.95, "hydrogen_bonds_accepted": 0, "angle_from_the_leaving_atom": 176}]}, {"point": "saddle 3", "what": "Between the two ends of its descents, Si2–N7 forms.", "unstable_mode_per_cm": "136i", "that_mode_mostly_changes": ["Si2–N7"], "free_energy_at_25_C_kJ_per_mol": {"ωB97M-V": 80.8, "PBE0-D3(BJ)": 89.7, "r²SCAN-D4": 82.4, "LC-ωPBE-D3(BJ)": 85.3, "CCSD(T)": 90.2, "ωB97M-V in C-PCM": 86.3}, "energy_without_thermal_terms_by_ωB97M-V_kJ_per_mol": 4.5, "centre": "Si2", "centre's_charge": 1.83, "centre's_neighbours": [{"atoms": "Si2–N5", "group": "NH₂(Si), which leaves", "length_ang": 1.974, "bond_order": 0.43, "charge": -0.93, "hydrogen_bonds_accepted": 0}, {"atoms": "Si2–O1", "group": "OH", "length_ang": 1.721, "bond_order": 0.62, "charge": -0.92, "hydrogen_bonds_accepted": 0, "angle_from_the_leaving_atom": 87}, {"atoms": "Si2–O3", "group": "OH", "length_ang": 1.725, "bond_order": 0.64, "charge": -0.94, "hydrogen_bonds_accepted": 0, "angle_from_the_leaving_atom": 168}, {"atoms": "Si2–O4", "group": "OH", "length_ang": 1.724, "bond_order": 0.62, "charge": -0.89, "hydrogen_bonds_accepted": 1, "angle_from_the_leaving_atom": 84}, {"atoms": "Si2–N7", "group": "NH₃", "length_ang": 2.722, "bond_order": 0.12, "charge": -0.83, "hydrogen_bonds_accepted": 0, "angle_from_the_leaving_atom": 83}, {"atoms": "Si2–O8", "group": "OH", "length_ang": 1.693, "bond_order": 0.66, "charge": -0.94, "hydrogen_bonds_accepted": 0, "angle_from_the_leaving_atom": 89}]}, {"point": "intermediate 3", "what": "an adduct", "molecules": "Si₂H₁₂N₂O₄ + 2 H₂O", "free_energy_at_25_C_kJ_per_mol": {"ωB97M-V": 48.4, "PBE0-D3(BJ)": 54.4, "r²SCAN-D4": 49.0, "LC-ωPBE-D3(BJ)": 45.6, "CCSD(T)": 54.4, "ωB97M-V in C-PCM": 57.8}, "energy_without_thermal_terms_by_ωB97M-V_kJ_per_mol": -31.0, "centre": "Si2", "centre's_charge": 1.8, "centre's_neighbours": [{"atoms": "Si2–N5", "group": "NH₂(Si), which leaves", "length_ang": 2.032, "bond_order": 0.38, "charge": -0.93, "hydrogen_bonds_accepted": 0}, {"atoms": "Si2–O1", "group": "OH", "length_ang": 1.754, "bond_order": 0.57, "charge": -0.9, "hydrogen_bonds_accepted": 1, "angle_from_the_leaving_atom": 90}, {"atoms": "Si2–O3", "group": "OH", "length_ang": 1.745, "bond_order": 0.58, "charge": -0.94, "hydrogen_bonds_accepted": 0, "angle_from_the_leaving_atom": 90}, {"atoms": "Si2–O4", "group": "OH", "length_ang": 1.741, "bond_order": 0.6, "charge": -0.96, "hydrogen_bonds_accepted": 0, "angle_from_the_leaving_atom": 89}, {"atoms": "Si2–N7", "group": "NH₃", "length_ang": 1.982, "bond_order": 0.42, "charge": -0.75, "hydrogen_bonds_accepted": 0, "angle_from_the_leaving_atom": 180}, {"atoms": "Si2–O10", "group": "OH", "length_ang": 1.759, "bond_order": 0.56, "charge": -0.9, "hydrogen_bonds_accepted": 1, "angle_from_the_leaving_atom": 89}], "imaginary_modes_counted_as_real_per_cm": ["48i"]}, {"point": "saddle 4", "what": "Between the two ends of its descents, Si2–N5 breaks.", "unstable_mode_per_cm": "99i", "that_mode_mostly_changes": ["Si2–N5"], "free_energy_at_25_C_kJ_per_mol": {"ωB97M-V": 69.1, "PBE0-D3(BJ)": 76.4, "r²SCAN-D4": 69.2, "LC-ωPBE-D3(BJ)": 72.7, "CCSD(T)": 78.2, "ωB97M-V in C-PCM": 73.2}, "energy_without_thermal_terms_by_ωB97M-V_kJ_per_mol": -13.9, "centre": "Si2", "centre's_charge": 1.82, "centre's_neighbours": [{"atoms": "Si2–N5", "group": "NH₂(Si), which leaves", "length_ang": 2.502, "bond_order": 0.17, "charge": -0.98, "hydrogen_bonds_accepted": 0}, {"atoms": "Si2–O1", "group": "OH", "length_ang": 1.722, "bond_order": 0.63, "charge": -0.95, "hydrogen_bonds_accepted": 0, "angle_from_the_leaving_atom": 82}, {"atoms": "Si2–O3", "group": "OH", "length_ang": 1.705, "bond_order": 0.65, "charge": -0.94, "hydrogen_bonds_accepted": 0, "angle_from_the_leaving_atom": 82}, {"atoms": "Si2–O4", "group": "OH", "length_ang": 1.722, "bond_order": 0.63, "charge": -0.95, "hydrogen_bonds_accepted": 0, "angle_from_the_leaving_atom": 84}, {"atoms": "Si2–N7", "group": "NH₃", "length_ang": 1.991, "bond_order": 0.42, "charge": -0.75, "hydrogen_bonds_accepted": 0, "angle_from_the_leaving_atom": 82}, {"atoms": "Si2–O8", "group": "OH", "length_ang": 1.726, "bond_order": 0.6, "charge": -0.89, "hydrogen_bonds_accepted": 1, "angle_from_the_leaving_atom": 173}]}, {"point": "the products' complex", "molecules": "SiH₅NO₃ + SiH₅N + 3 H₂O", "free_energy_at_25_C_kJ_per_mol": {"ωB97M-V": 35.1, "PBE0-D3(BJ)": 28.6, "r²SCAN-D4": 27.4, "LC-ωPBE-D3(BJ)": 37.1, "CCSD(T)": 37.7, "ωB97M-V in C-PCM": 34.5}, "energy_without_thermal_terms_by_ωB97M-V_kJ_per_mol": -34.1, "centre": "Si2", "centre's_charge": 1.89, "centre's_neighbours": [{"atoms": "Si2–N5", "group": "NH₂(Si), which leaves", "length_ang": 3.786, "bond_order": 0, "charge": -1.0, "hydrogen_bonds_accepted": 1}, {"atoms": "Si2–O1", "group": "OH", "length_ang": 1.639, "bond_order": 0.75, "charge": -0.95, "hydrogen_bonds_accepted": 0}, {"atoms": "Si2–O3", "group": "OH", "length_ang": 1.631, "bond_order": 0.78, "charge": -0.95, "hydrogen_bonds_accepted": 0}, {"atoms": "Si2–O4", "group": "OH", "length_ang": 1.639, "bond_order": 0.75, "charge": -0.95, "hydrogen_bonds_accepted": 0}, {"atoms": "Si2–N7", "group": "NH₂", "length_ang": 1.73, "bond_order": 0.75, "charge": -1.03, "hydrogen_bonds_accepted": 1}]}], "barrier": {"at_25_C_kJ_per_mol": {"ωB97M-V": 80.8, "PBE0-D3(BJ)": 89.7, "r²SCAN-D4": 82.4, "LC-ωPBE-D3(BJ)": 85.3, "CCSD(T)": 90.2, "ωB97M-V in C-PCM": 86.3}, "range_over_the_methods_kJ_per_mol": 9.4, "that_range_as_percent_of_ωB97M-V's_barrier": 12, "by_ωB97M-V_it_runs": "from the separate reactants to saddle 3", "its_parts_by_ωB97M-V_kJ_per_mol": {"energy_in_a_vacuum": -13.7, "the_continuum": 18.2, "zero_point_energy": 16.9, "thermal_enthalpy": -4.5, "minus_T_times_entropy": 63.9}, "the_same_rise_by_the_structures'_B3LYP-D4_kJ_per_mol": 101.9}, "rates": [{"celsius": 25, "barrier_by_ωB97M-V_kJ_per_mol": 80.8, "log10_of_the_rate_per_second_with_1_mol_per_L_of_etchant": {"ωB97M-V": -1.4, "PBE0-D3(BJ)": -2.9, "r²SCAN-D4": -1.7, "LC-ωPBE-D3(BJ)": -2.2, "CCSD(T)": -3.0, "ωB97M-V in C-PCM": -2.3}, "log10_of_the_dilute_rate_constant_from_the_separate_reactants_by_ωB97M-V_L_per_mol_s": -1.4}, {"celsius": 80, "barrier_by_ωB97M-V_kJ_per_mol": 92.3, "log10_of_the_rate_per_second_with_1_mol_per_L_of_etchant": {"ωB97M-V": -0.8, "PBE0-D3(BJ)": -2.1, "r²SCAN-D4": -1.0, "LC-ωPBE-D3(BJ)": -1.5, "CCSD(T)": -2.2, "ωB97M-V in C-PCM": -1.6}}], "another_path": {"mechanism": "associative: the centre takes a new group, and the bond breaks afterwards", "points": ["the reactants' complex", {"point": "saddle 5", "what": "Between the two ends of its descents, Si2–N7 forms.", "unstable_mode_per_cm": "90i", "that_mode_mostly_changes": ["Si2–N7"], "free_energy_at_25_C_kJ_per_mol": {"ωB97M-V": 83.0, "PBE0-D3(BJ)": 83.6, "r²SCAN-D4": 77.1, "LC-ωPBE-D3(BJ)": 85.7, "CCSD(T)": 90.0, "ωB97M-V in C-PCM": 88.9}, "energy_without_thermal_terms_by_ωB97M-V_kJ_per_mol": 13.3, "centre": "Si2", "centre's_charge": 1.83, "centre's_neighbours": [{"atoms": "Si2–N5", "group": "NH₂(Si), which leaves", "length_ang": 1.909, "bond_order": 0.47, "charge": -0.94, "hydrogen_bonds_accepted": 0}, {"atoms": "Si2–O1", "group": "O", "length_ang": 1.576, "bond_order": 0.99, "charge": -1.08, "hydrogen_bonds_accepted": 2, "angle_from_the_leaving_atom": 102}, {"atoms": "Si2–O3", "group": "OH", "length_ang": 1.652, "bond_order": 0.73, "charge": -0.91, "hydrogen_bonds_accepted": 0, "angle_from_the_leaving_atom": 93}, {"atoms": "Si2–O4", "group": "OH", "length_ang": 1.64, "bond_order": 0.74, "charge": -0.94, "hydrogen_bonds_accepted": 0, "angle_from_the_leaving_atom": 95}, {"atoms": "Si2–N7", "group": "NH₃", "length_ang": 2.67, "bond_order": 0.14, "charge": -0.83, "hydrogen_bonds_accepted": 0, "angle_from_the_leaving_atom": 173}]}, {"point": "intermediate 4", "what": "an adduct", "molecules": "Si₂H₁₀N₂O₃ + 3 H₂O", "free_energy_at_25_C_kJ_per_mol": {"ωB97M-V": 69.6, "PBE0-D3(BJ)": 67.7, "r²SCAN-D4": 61.4, "LC-ωPBE-D3(BJ)": 67.6, "CCSD(T)": 75.7, "ωB97M-V in C-PCM": 79.3}, "energy_without_thermal_terms_by_ωB97M-V_kJ_per_mol": -9.5, "centre": "Si2", "centre's_charge": 1.81, "centre's_neighbours": [{"atoms": "Si2–N5", "group": "NH₂(Si), which leaves", "length_ang": 2.06, "bond_order": 0.37, "charge": -0.93, "hydrogen_bonds_accepted": 0}, {"atoms": "Si2–O1", "group": "OH", "length_ang": 1.674, "bond_order": 0.71, "charge": -0.92, "hydrogen_bonds_accepted": 0, "angle_from_the_leaving_atom": 90}, {"atoms": "Si2–O3", "group": "OH", "length_ang": 1.67, "bond_order": 0.69, "charge": -0.94, "hydrogen_bonds_accepted": 0, "angle_from_the_leaving_atom": 86}, {"atoms": "Si2–O4", "group": "O", "length_ang": 1.596, "bond_order": 0.92, "charge": -1.09, "hydrogen_bonds_accepted": 2, "angle_from_the_leaving_atom": 93}, {"atoms": "Si2–N7", "group": "NH₃", "length_ang": 1.985, "bond_order": 0.41, "charge": -0.76, "hydrogen_bonds_accepted": 0, "angle_from_the_leaving_atom": 173}]}, {"point": "saddle 6", "what": "Between the two ends of its descents, Si2–N5 breaks.", "unstable_mode_per_cm": "156i", "that_mode_mostly_changes": ["Si2–N5"], "free_energy_at_25_C_kJ_per_mol": {"ωB97M-V": 69.5, "PBE0-D3(BJ)": 67.7, "r²SCAN-D4": 62.0, "LC-ωPBE-D3(BJ)": 69.8, "CCSD(T)": 76.0, "ωB97M-V in C-PCM": 77.1}, "energy_without_thermal_terms_by_ωB97M-V_kJ_per_mol": -4.6, "note": "By ωB97M-V, with the thermal terms, it lies under a neighbouring minimum, and so is no barrier from that side.", "centre": "Si2", "centre's_charge": 1.82, "centre's_neighbours": [{"atoms": "Si2–N5", "group": "NH₂(Si), which leaves", "length_ang": 2.352, "bond_order": 0.24, "charge": -0.96, "hydrogen_bonds_accepted": 0}, {"atoms": "Si2–O1", "group": "OH", "length_ang": 1.652, "bond_order": 0.73, "charge": -0.94, "hydrogen_bonds_accepted": 0, "angle_from_the_leaving_atom": 86}, {"atoms": "Si2–O3", "group": "OH", "length_ang": 1.662, "bond_order": 0.72, "charge": -0.91, "hydrogen_bonds_accepted": 0, "angle_from_the_leaving_atom": 86}, {"atoms": "Si2–O4", "group": "O", "length_ang": 1.584, "bond_order": 0.95, "charge": -1.07, "hydrogen_bonds_accepted": 2, "angle_from_the_leaving_atom": 87}, {"atoms": "Si2–N7", "group": "NH₃", "length_ang": 1.924, "bond_order": 0.45, "charge": -0.77, "hydrogen_bonds_accepted": 0, "angle_from_the_leaving_atom": 173}]}, "the products' complex"], "barrier_at_25_C_kJ_per_mol": {"ωB97M-V": 83.0, "PBE0-D3(BJ)": 83.6, "r²SCAN-D4": 77.1, "LC-ωPBE-D3(BJ)": 85.7, "CCSD(T)": 90.0, "ωB97M-V in C-PCM": 88.9}}, "net_reaction": {"about": "That bond's reaction with the neutral reagent, between separate molecules in the continuum with no explicit water, each at 1 mol/L but for water, which is pure. Against eight measured equilibria, ωB97M-V's net reactions are 28 kJ/mol (109%) too favourable for the four in which HF replaces a borate's OH, and 6 (47%) off on average for the rest.", "smiles": "N + O[Si](O)(O)N[SiH3] >> N[SiH3] + N[Si](O)(O)O", "free_energy_at_25_C_kJ_per_mol": {"ωB97M-V": 6.9, "PBE0-D3(BJ)": 7.0, "r²SCAN-D4": 6.8, "LC-ωPBE-D3(BJ)": 7.6, "CCSD(T)": 8.5, "ωB97M-V in C-PCM": 8.5}, "energy_without_thermal_terms_by_ωB97M-V_kJ_per_mol": 13.9}, "other_saddles_or_held_points": {"about": "These are the structures' own B3LYP-D4 energies, with no thermal terms, above the reactants' complex. None is on the paths above.", "list": [{"between": ["the reactants' complex", "an adduct"], "is_a_saddle": true, "energy_kJ_per_mol": 52.9, "changing_bonds_ang": ["Si–N 2.56"]}, {"between": ["intermediate 4", "an adduct"], "is_a_saddle": true, "energy_kJ_per_mol": 71.6, "changing_bonds_ang": ["O–H 1.13", "O–H 1.31"]}, {"between": ["an adduct", "an adduct"], "is_a_saddle": true, "energy_kJ_per_mol": 73.9, "changing_bonds_ang": ["N–H 1.25", "O–H 1.27"]}, {"between": ["intermediate 4", "an adduct"], "is_a_saddle": true, "energy_kJ_per_mol": 88.7, "changing_bonds_ang": ["N–H 1.20", "O–H 1.34"]}]}, "starts_in_the_search": 10589, "series": ["Si–NHSiH₃, with NH₂ or OH on the centre, in which what changes is the number of OH groups on the centre", "Si–NHSiH₃, with OH or F on the centre, in which what changes is the number of F groups on the centre", "Si(OH)–NHSiH₃, with OH or NHSiH₃ on the centre, in which what changes is the number of NHSiH₃ groups on the centre", "Si(OH)₃ bound to N, in which what changes is the group that leaves", "Si(OH)₃ bound to SiH₃ through a bridge, in which what changes is the bridge", "Si(OH)₃–NHSiH₃ with each etchant"], "structures_ang": {"the separate cluster": ["O 0.000 -0.064 -2.437", "Si -0.489 0.270 -0.905", "O 0.130 1.678 -0.326", "O -2.114 0.338 -1.137", "N 0.019 -0.865 0.258", "Si 0.918 -0.615 1.723", "H 0.947 -0.204 -2.588", "H -0.049 2.507 -0.793", "H -2.675 0.465 -0.358", "H -0.240 -1.836 0.075", "H 2.266 -0.049 1.460", "H 1.068 -1.937 2.377", "H 0.219 0.311 2.650"], "the reactants' complex": ["O -1.481 0.914 -1.220", "Si -0.449 -0.322 -0.887", "O -0.138 -0.270 0.723", "O 0.912 -0.188 -1.796", "N -1.174 -1.826 -1.253", "Si -1.886 -2.980 -0.175", "N 1.624 -1.977 1.725", "O 1.857 2.366 -1.924", "O -0.289 3.290 -0.475", "O 0.027 2.152 1.963", "H -1.157 1.827 -1.032", "H 0.559 -0.925 1.111", "H 1.313 0.716 -1.872", "H -1.184 -2.094 -2.238", "H -0.877 -3.724 0.626", "H -2.803 -2.316 0.786", "H -2.647 -3.958 -0.990", "H 1.929 -2.655 1.022", "H 2.468 -1.528 2.088", "H 1.221 -2.516 2.496", "H 1.158 2.823 -1.398", "H 2.675 2.489 -1.419", "H -0.678 4.177 -0.494", "H -0.196 3.038 0.481", "H -0.061 1.241 1.584", "H -0.722 2.248 2.571"], "saddle 1": ["O 1.341 0.100 -1.249", "Si -0.217 0.144 -0.478", "O 0.314 1.272 0.665", "O -0.088 -1.479 -0.090", "N -1.070 0.671 -1.887", "Si -0.399 0.914 -3.459", "N -1.784 -0.589 2.891", "O -1.939 0.088 0.466", "O 3.253 -1.395 -0.024", "O 2.452 0.215 2.184", "H 1.785 0.958 -1.294", "H -0.358 1.610 1.272", "H -0.894 -1.894 0.244", "H -2.082 0.769 -1.832", "H 0.668 1.949 -3.486", "H 0.166 -0.317 -4.072", "H -1.507 1.382 -4.335", "H -0.803 -0.624 3.183", "H -1.893 -0.203 1.570", "H -2.265 0.060 3.519", "H -2.493 0.882 0.400", "H -2.183 -1.519 3.050", "H 2.934 -2.306 0.058", "H 2.537 -0.919 -0.521", "H 2.821 -0.404 1.518", "H 1.704 0.634 1.706"], "intermediate 1": ["O -0.613 0.386 -1.200", "Si 0.789 0.717 -0.114", "O 1.415 -0.826 -0.546", "O -0.309 0.746 1.200", "N 1.187 2.145 -1.028", "Si 0.281 2.864 -2.300", "N -0.306 -2.702 0.669", "O 2.127 1.029 0.991", "O 0.040 -1.202 3.094", "O -2.513 -1.409 -0.563", "H -0.344 0.007 -2.049", "H 2.304 -0.960 -0.187", "H -1.229 0.607 0.934", "H 1.992 2.677 -0.701", "H 1.014 4.093 -2.719", "H -1.093 3.291 -1.918", "H 0.148 2.005 -3.508", "H -1.233 -2.415 0.286", "H -0.173 -3.714 0.589", "H 0.424 -2.179 0.134", "H 2.110 0.476 1.783", "H -0.242 -2.396 1.661", "H -0.098 -0.417 2.507", "H -0.660 -1.147 3.761", "H -1.864 -0.690 -0.803", "H -3.155 -0.987 0.028"], "saddle 2": ["O -0.931 -2.797 -0.767", "Si -0.133 -1.292 -0.309", "O -1.450 -0.326 -0.797", "O 1.164 -1.528 -1.372", "N 0.750 0.294 0.214", "Si 2.460 0.238 0.583", "N 0.368 1.956 -1.766", "O -0.106 -1.823 1.304", "O -1.306 0.012 3.076", "O -2.348 1.584 0.945", "H -1.117 -2.894 -1.711", "H -2.209 -0.848 -1.093", "H 1.155 -2.385 -1.821", "H 0.241 0.739 0.983", "H 3.247 0.566 -0.632", "H 2.753 1.270 1.613", "H 2.919 -1.073 1.104", "H 0.565 1.175 -0.825", "H 0.303 1.443 -2.650", "H 1.120 2.646 -1.852", "H -0.518 -2.693 1.414", "H -0.513 2.457 -1.627", "H -1.689 0.623 2.410", "H -0.864 -0.673 2.527", "H -1.827 2.387 0.790", "H -2.033 0.942 0.261"], "intermediate 2": ["O 2.255 1.271 -0.905", "Si 0.890 1.101 0.058", "O 0.335 -0.410 0.500", "O -0.190 2.384 0.182", "N -0.052 0.737 -1.705", "Si 0.160 -0.902 -2.391", "N 1.266 -1.637 2.722", "O 1.786 1.449 1.502", "O -3.013 0.865 -1.252", "O -2.326 -0.806 0.818", "H 3.054 1.453 -0.389", "H 0.716 -0.831 1.341", "H -0.015 2.948 0.949", "H -1.065 0.909 -1.570", "H -0.881 -1.783 -1.829", "H 1.516 -1.404 -2.099", "H -0.018 -0.806 -3.861", "H 2.288 -1.642 2.776", "H 1.304 1.315 2.329", "H 0.965 -2.613 2.766", "H 0.258 1.456 -2.366", "H 0.932 -1.189 3.579", "H -3.445 0.349 -1.948", "H -2.867 0.224 -0.513", "H -2.507 -1.735 0.612", "H -1.347 -0.702 0.693"], "saddle 3": ["O 1.837 -0.317 1.244", "Si 0.913 0.983 0.599", "O 2.277 1.799 -0.071", "O -0.098 1.744 -0.571", "N -0.693 -0.099 0.982", "Si -0.536 -1.330 2.284", "N 1.128 -0.721 -1.513", "O 0.641 1.863 2.019", "O -1.977 0.778 -2.247", "O -2.062 -1.731 -1.157", "H 2.136 -0.935 0.565", "H 3.114 1.485 0.297", "H 0.407 2.363 -1.118", "H -1.466 0.547 1.177", "H 0.125 -0.764 3.471", "H -1.926 -1.708 2.648", "H 0.147 -2.517 1.741", "H -0.992 -0.601 0.129", "H 0.528 -0.260 -2.199", "H 0.830 -1.698 -1.475", "H 1.285 2.570 2.158", "H 2.073 -0.717 -1.904", "H -2.789 1.287 -2.104", "H -1.313 1.158 -1.612", "H -2.092 -0.873 -1.648", "H -1.499 -2.307 -1.696"], "intermediate 3": ["O -0.183 1.871 0.608", "Si -0.144 0.124 0.756", "O -1.638 0.006 -0.138", "O 1.364 0.231 1.620", "N 0.890 -0.007 -0.988", "Si -0.017 -0.584 -2.421", "N -1.138 0.256 2.465", "O -0.968 3.325 -1.532", "O 2.048 -2.906 -0.117", "O -0.104 -1.630 0.884", "H 0.583 2.294 1.020", "H -2.023 0.864 -0.359", "H 1.717 -0.632 1.876", "H 1.699 -0.615 -0.816", "H -0.948 0.470 -2.865", "H -0.685 -1.859 -2.110", "H 0.978 -0.819 -3.500", "H -0.718 0.946 3.093", "H -2.113 0.533 2.324", "H -1.151 -0.636 2.967", "H -1.081 2.703 -2.266", "H -0.671 2.762 -0.769", "H 1.255 -2.485 0.309", "H 2.656 -3.087 0.614", "H -0.894 -2.046 0.512", "H 1.287 0.921 -1.168"], "saddle 4": ["O -1.011 -0.872 2.185", "Si 0.153 -0.270 1.069", "O 0.943 0.632 -0.144", "O 0.937 0.618 2.319", "N -1.411 1.683 1.040", "Si -1.192 2.773 -0.312", "N -1.137 -0.953 -0.285", "O 1.132 -1.684 0.933", "O 2.057 -2.646 -1.393", "O 0.728 -0.652 -2.684", "H -0.851 -0.547 3.081", "H 0.889 0.286 -1.055", "H 1.671 1.148 1.982", "H -2.365 1.339 1.171", "H -2.259 3.813 -0.364", "H -1.269 2.006 -1.576", "H 0.108 3.462 -0.172", "H -1.110 2.069 1.937", "H -1.367 -1.929 -0.078", "H -2.025 -0.445 -0.287", "H 0.864 -2.388 1.540", "H -0.777 -0.927 -1.245", "H 1.757 -2.310 -0.504", "H 3.023 -2.581 -1.377", "H 1.211 -0.232 -3.412", "H 1.302 -1.395 -2.369"], "the products' complex": ["O 0.209 1.324 0.696", "Si 0.782 0.361 -0.500", "O 2.357 0.077 -0.191", "O 0.021 -1.089 -0.575", "N 2.955 -1.145 2.209", "Si 1.615 -2.102 2.798", "N 0.544 1.172 -2.010", "O -2.225 1.492 -2.210", "O -2.607 -1.063 -1.294", "O -2.371 2.159 0.452", "H 3.215 -0.352 2.801", "H 2.588 -0.372 0.677", "H -0.940 -1.113 -0.821", "H 3.809 -1.674 2.012", "H 1.860 -2.732 4.124", "H 1.361 -3.172 1.806", "H 0.440 -1.208 2.911", "H 0.819 0.650 -2.845", "H -1.226 1.441 -2.250", "H 0.938 2.112 -2.079", "H -2.517 1.968 -3.002", "H -2.476 1.987 -0.514", "H -2.796 -1.710 -1.990", "H -2.619 -0.185 -1.744", "H -0.738 1.616 0.655", "H -2.998 1.559 0.885"], "saddle 5": ["O -0.396 -1.088 0.422", "Si -0.061 0.364 0.937", "O 0.005 0.716 2.549", "O 0.817 1.389 0.005", "N -1.722 1.272 0.692", "Si -2.085 1.807 -1.013", "N 2.343 -0.657 1.489", "O 2.406 0.240 -1.857", "O -2.849 -1.586 -0.457", "O 1.054 -2.087 -1.513", "H -2.472 0.655 1.031", "H 0.804 0.395 2.991", "H 1.458 0.998 -0.645", "H -1.754 2.090 1.317", "H -1.480 3.143 -1.162", "H -3.555 1.870 -1.134", "H -1.505 0.821 -1.938", "H 3.085 -0.051 1.848", "H 2.643 -0.965 0.562", "H 2.327 -1.490 2.081", "H 1.987 -0.661 -1.815", "H 3.325 0.105 -1.582", "H -3.369 -1.835 0.321", "H -1.924 -1.428 -0.107", "H 0.465 -1.727 -0.775", "H 0.454 -2.290 -2.246"], "intermediate 4": ["O 0.425 0.468 -2.637", "Si 0.324 0.117 -1.003", "O 0.355 -1.503 -0.600", "O 0.181 1.248 0.115", "N -1.715 -0.117 -1.176", "Si -2.439 -0.992 0.217", "N 2.308 0.197 -1.009", "O -2.039 2.358 0.911", "O 1.924 -1.917 1.628", "O 1.350 0.646 2.367", "H -0.395 0.579 -3.134", "H 0.981 -1.751 0.121", "H -2.329 2.934 0.189", "H -1.942 -0.622 -2.040", "H -1.668 -0.734 1.445", "H -2.453 -2.428 -0.127", "H -3.831 -0.514 0.386", "H 2.701 -0.011 -0.086", "H 2.739 -0.456 -1.670", "H 2.633 1.135 -1.260", "H 1.775 -1.002 1.986", "H -1.180 1.939 0.580", "H 2.882 -1.986 1.501", "H 0.678 0.682 3.063", "H 0.870 0.916 1.513", "H -2.136 0.813 -1.281"], "saddle 6": ["O 0.695 -0.470 -1.898", "Si 0.955 -0.545 -0.268", "O 1.522 -2.003 0.291", "O 0.423 0.598 0.692", "N -1.186 -1.511 -0.135", "Si -1.898 -1.323 1.471", "N 2.775 0.050 -0.453", "O -1.427 2.187 -0.235", "O -1.801 0.585 -2.391", "O 1.950 1.917 2.375", "H -0.191 -0.144 -2.186", "H 0.892 -2.706 0.493", "H -0.721 1.577 0.162", "H -1.154 -2.483 -0.456", "H -2.397 0.058 1.620", "H -0.876 -1.644 2.492", "H -3.037 -2.263 1.647", "H 3.271 0.060 0.444", "H 3.327 -0.534 -1.091", "H 2.813 1.006 -0.820", "H -1.915 1.081 -3.216", "H -2.179 2.129 0.373", "H -1.757 1.266 -1.668", "H 1.375 1.419 1.715", "H 2.261 2.696 1.892", "H -1.720 -1.005 -0.849"]}, "run_times": ["search by a learned potential (OrbMol-v2) plus a model of solvation (26 atoms): 1,007 s on 32 vCPUs (AMD EPYC).", "convergence of saddles, with the descents to their ends, by B3LYP-D4 in C-PCM water, in PySCF, 10 runs (26 atoms): 202 to 813 s each on 8 vCPUs (AMD EPYC, Intel Xeon).", "relaxation of the lowest candidates by B3LYP-D4 in C-PCM water, in PySCF, 6 runs (26 atoms): 322 to 438 s each on 8 vCPUs (AMD EPYC, Intel Xeon).", "vibrations by B3LYP-D4 in C-PCM water, in PySCF, 12 runs (26 atoms): 476 to 1,063 s each on 16 vCPUs (AMD EPYC, Intel Xeon).", "def2-TZVPD single points in PySCF, in four functionals in SMD water, and in ωB97M-V also in C-PCM and a vacuum, 20 runs (4 to 26 atoms): 14 to 946 s each on 4 vCPUs (AMD EPYC, Intel Xeon).", "search by a learned potential (OrbMol-v2) plus a model of solvation, 2 runs (13 atoms): 157 to 248 s each on 16 vCPUs (AMD EPYC).", "relaxation of the lowest candidates by B3LYP-D4 in C-PCM water, in PySCF, 5 runs (4 to 13 atoms): 19 to 172 s each on 4 vCPUs (AMD EPYC, Intel Xeon).", "vibrations by B3LYP-D4 in C-PCM water, in PySCF, 5 runs (4 to 13 atoms): 12 to 272 s each on 4 vCPUs (AMD EPYC).", "search by a learned potential (OrbMol-v2) plus a model of solvation, 3 runs (4 to 10 atoms): 14 to 237 s each on 4 vCPUs (AMD EPYC)."]}